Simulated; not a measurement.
{"formula": "Rb2CeSc2S6", "space_group": "C2/m", "property": "phonon spectrum", "method": {"name": "harmonic phonons by finite displacements in r²SCAN+rVV10", "program": "The DFT code for the forces and phonopy 4.13 for the interpolation, with our own scripts for the force constants and sums", "known_error": "In our tests of r²SCAN on insulators without moments, the highest optical frequency at Γ, without any longitudinal shift, was typically 1.3% from the measured one (91 crystals) and the entropy at 298 K 1.2% (62), with nine in ten within about 6 and 4%, but one soft polar mode was 30% too low."}, "notes": ["The force constants are from frozen waves at 6 distinct wavevectors, on a superlattice that is at least 13 Å across.", "The LO–TO splitting is from Born charges and ε∞ found by perturbation theory with r²SCAN.", "The optical frequencies at Γ are without the shift of the longitudinal modes.", "The sums over the modes are given whether or not the crystal survives to each temperature, and leave out anharmonicity and thermal expansion.", "An instability between the calculated wavevectors could be missed, as could a weak one to a uniform strain.", "The Debye temperature is that of a Debye spectrum with the same mean frequency, and can lie far from the usual one, which rests on the sound waves.", "The dispersion's lines are in the reciprocal axes of the conventional cell, and run from Γ up to the wave that doubles the primitive cell. A point with * is interpolated, which is least sure for the lowest branches, and can make a real mode imaginary. At ζ = 0 the longitudinal modes have their shift for that direction.", "Wavevectors q are in the reciprocal axes of the conventional cell. After ≡ comes the shortest equivalent one.", "The remaining notes are on the crystal's structure and ground state.", "r²SCAN leaves the 4f electron of trivalent Ce at the Fermi level, which can make an insulator a metal. A partly filled 4f shell has several states in r²SCAN, and a calculation can end in one that is up to 0.1 eV per atom above the lowest.", "The gap in r²SCAN+rVV10 is typically 20 to 30% too narrow, by our tests."], "caution": "The crystal's structure or ground state is in some doubt; see the notes after the results.", "values": {"has_imaginary_modes": false, "highest_frequency_cm-1": 346, "optical_frequencies_at_gamma_cm-1": [67, 72, 74, 78, 92, 93, 122, 133, 157, 163, 187, 191, 202, 202, 203, 211, 220, 229, 229, 230, 232, 242, 266, 268, 268, 271, 272, 272, 295, 319], "highest_longitudinal_frequency_at_gamma_cm-1": 346, "frequencies_at_zone_boundary_cm-1": {"q = (0, 0, 1/2)": [37, 40, 57, 59, 71, 74, 78, 92, 99, 113, 133, 159, 163, 187, 191, 201, 202, 203, 209, 220, 229, 229, 230, 232, 242, 265, 268, 270, 270, 273, 275, 297, 346], "q = (1/2, 1/2, 0)": [41, 61, 62, 78, 80, 85, 88, 101, 107, 111, 121, 123, 156, 163, 185, 200, 201, 211, 213, 222, 222, 228, 236, 237, 242, 264, 266, 276, 285, 293, 299, 311, 330], "q = (1, 0, 0) ≡ (0, 1, 0)": [42, 63, 63, 74, 78, 79, 82, 98, 112, 114, 123, 130, 153, 156, 194, 200, 202, 204, 219, 222, 225, 229, 233, 234, 247, 264, 266, 268, 287, 288, 300, 317, 330], "q = (1, 0, 1/2) ≡ (0, 1, 1/2)": [49, 53, 57, 79, 83, 87, 94, 96, 99, 118, 121, 125, 153, 159, 193, 201, 202, 205, 218, 222, 225, 229, 232, 234, 247, 262, 266, 272, 287, 300, 301, 304, 323], "q = (1/2, 1/2, 1/2)": [51, 52, 64, 71, 79, 87, 88, 96, 110, 111, 120, 123, 156, 165, 186, 200, 201, 211, 214, 222, 222, 228, 236, 238, 243, 264, 264, 281, 284, 296, 299, 309, 322]}, "dispersion_cm-1": {"(ζ, 0, 0)": {"ζ = 0": [0, 0, 0, 67, 72, 74, 78, 92, 93, 123, 133, 157, 169, 187, 191, 202, 202, 203, 211, 223, 229, 229, 232, 242, 265, 268, 269, 271, 272, 272, 295, 315, 342], "ζ = 1/2*": [51, 56, 64, 70, 80, 82, 89, 100, 104, 108, 120, 131, 150, 176, 181, 195, 202, 207, 214, 221, 230, 231, 238, 239, 244, 263, 266, 267, 279, 285, 309, 310, 334], "ζ = 1": [42, 63, 63, 74, 78, 79, 82, 98, 112, 114, 123, 130, 153, 156, 194, 200, 202, 204, 219, 222, 225, 229, 233, 234, 247, 264, 266, 268, 287, 288, 300, 317, 330]}, "(0, ζ, 0)": {"ζ = 0": [0, 0, 0, 67, 72, 74, 78, 92, 93, 122, 133, 163, 166, 187, 191, 202, 202, 203, 211, 220, 229, 230, 232, 242, 265, 267, 268, 270, 272, 272, 295, 319, 344], "ζ = 1/2*": [29, 44, 59, 65, 73, 74, 92, 92, 94, 119, 127, 148, 148, 182, 193, 199, 202, 204, 212, 221, 226, 227, 236, 245, 249, 262, 266, 272, 283, 288, 301, 306, 341], "ζ = 1": [42, 63, 63, 74, 78, 79, 82, 98, 112, 114, 123, 130, 153, 156, 194, 200, 202, 204, 219, 222, 225, 229, 233, 234, 247, 264, 266, 268, 287, 288, 300, 317, 330]}, "(0, 0, ζ)": {"ζ = 0": [0, 0, 0, 67, 72, 74, 78, 92, 93, 133, 144, 157, 163, 187, 191, 202, 202, 203, 211, 220, 229, 229, 230, 232, 242, 265, 268, 269, 271, 272, 272, 295, 346], "ζ = 1/4*": [24, 25, 46, 63, 67, 74, 78, 92, 93, 133, 133, 158, 163, 187, 191, 202, 202, 203, 210, 220, 229, 229, 230, 232, 242, 265, 268, 269, 270, 273, 274, 296, 346], "ζ = 1/2": [37, 40, 57, 59, 71, 74, 78, 92, 99, 113, 133, 159, 163, 187, 191, 201, 202, 203, 209, 220, 229, 229, 230, 232, 242, 265, 268, 270, 270, 273, 275, 297, 346]}}, "density_of_states": {"bin_width_cm-1": 20, "percent_of_modes": [0, 1, 5, 10, 9, 6, 4, 4, 2, 7, 10, 13, 5, 10, 6, 4, 3, 0]}, "mean_frequency_cm-1": 184, "mean_frequency_by_element_cm-1": {"Rb": 79, "Ce": 132, "Sc": 206, "S": 221}, "debye_temperature_of_the_mean_frequency_K": 354, "widest_gap_cm-1": 0, "zero_point_energy_meV_per_atom": 34.3, "vibrational_free_energy_meV_per_atom": {"50 K": 34, "100 K": 30, "200 K": 12, "298 K": -17, "600 K": -147, "1000 K": -379}, "vibrational_entropy_J_per_K_mol_atoms": {"50 K": 3.7, "100 K": 10.9, "200 K": 23.5, "298 K": 32.3, "600 K": 49.1, "1000 K": 61.6}, "isochoric_heat_capacity_J_per_K_mol_atoms": {"50 K": 6.6, "100 K": 14.5, "200 K": 21.2, "298 K": 23.1, "600 K": 24.5, "1000 K": 24.8}, "isochoric_specific_heat_at_298_K_J_per_g_K": 0.428, "mean_on_site_force_constant_N_per_m": {"Rb": 35, "Ce": 198, "Sc": 128, "S": 100}, "rms_displacement_along_one_axis_at_298_K_Å": {"Rb": 0.139, "Ce": 0.091, "Sc": 0.096, "S": 0.1}, "rms_displacement_along_one_axis_at_0_K_Å": {"Rb": 0.053, "Ce": 0.036, "Sc": 0.048, "S": 0.053}, "rms_displacement_by_axis_at_298_K_Å": {"Rb": {"a": 0.153, "b": 0.149, "c": 0.116}, "Ce": {"a": 0.084, "b": 0.081, "c": 0.105}, "Sc": {"a": 0.087, "b": 0.089, "c": 0.109}, "S": {"a": 0.097, "b": 0.098, "c": 0.103}}}, "structure": {"cell": {"a": 6.66, "b": 11.619, "c": 8.043, "beta": 105.92}, "sites": [["Rb", "4g", 0, 0.1653, 0], ["Ce", "2c", 0, 0, 0.5], ["Sc", "4h", 0, 0.3332, 0.5], ["S", "4i", 0.2857, 0, 0.3156], ["S", "8j", 0.2328, 0.173, 0.6835]], "relaxed_in": "r²SCAN+rVV10", "starting_structure": "a calculated one from the Alexandria database"}, "ground_state": {"method": "r²SCAN+rVV10", "program": "dft", "energy_above_hull_meV_per_atom": 19, "magnetic_order": "none"}, "notes_on_the_results": {"notes": ["The zone's boundary is listed only where a wave doubles the cell. The softest mode there has 40% of its kinetic energy on S, 39% on Ce and 20% on Sc, and moves the atoms mostly along a. Ce moves furthest.", "The spectrum has no gap wider than 6 cm⁻¹.", "The remaining notes are on the crystal's structure and ground state.", "Its Ce comes out tetravalent, with no moment, which is doubtful in a compound without N, O, F or Cl: in our tests Ce was trivalent in all 30 such compounds that had a gap and a measured structure, though most of their formulas ask for that. So the real crystal, if it exists, may have moments on Ce, and then a narrower gap or none, whatever the method's usual error."]}, "run_times": {"this_property": ["r²SCAN+rVV10 single point (11 atoms, 96 k-points): 30 s on 4 vCPUs (Intel Xeon).", "r²SCAN+rVV10 single point, 89 runs: from 6 s (11 atoms, 96 k-points) to 54 s (22 atoms, 48 k-points) on 16 vCPUs, summing to 43 min.", "r²SCAN DFPT permittivity and Born charges with their ground state (11 atoms, 80 k-points, 96-point k-mesh for the field's response in a reduced basis, 560-point k-mesh for the sum of the electric susceptibility): 3.3 min on 16 vCPUs (Intel Xeon).", "phonopy, phonon spectrum and thermal properties from given force constants (11 atoms): 3 s on 4 vCPUs (AMD EPYC).", "phonopy, phonon density of states from given force constants (11 atoms): 2 s on 4 vCPUs (AMD EPYC).", "phonopy, phonon dispersion from given force constants (11 atoms): 2 s on 4 vCPUs (AMD EPYC).", "Together these used 12 vCPU-hours."]}}